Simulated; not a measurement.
{"material": "amorphous Si₅₁Al₃₄La₁₅ oxynitride with 39% N", "family": "silicate glasses and oxynitrides", "design": {"base": "Si", "second": "La", "second_percent": 15, "third": "Al", "third_percent": 34, "fourth": null, "fourth_percent": 0, "nitrogen": 39}, "nominal_atomic_percent": {"Al": 13.77, "La": 6.08, "N": 23.2, "O": 36.29, "Si": 20.66}, "method": "The learned potential PET-MAD-S 1.6 cooled 6 melts of about 98 atoms (starting temperature 3700 to 4200 K) at 82 to 92 K/ps, with its pressure corrected to DFT's, to 45% of their starting temperature, and then to 300 K in a few ps. r²SCAN+rVV10 then relaxed each glass's atoms and volume at 0 K. Springs kept the hot anions from pairing. So fast a quench leaves more disorder than a real glass has, and the composition may really crystallise or unmix. VASP then calculated the cells in r²SCAN+rVV10 at one k-point, without spin. A cell counts as relaxed if no force is over 0.15 eV/Å. A learned potential proposes how the ions follow a strain or a field, and directions in which it slides are pinned. That can leave one cell's modulus a fifth too high. The moduli are Voigt's averages, an upper bound. Neighbours are counted within 1.32 times the cation's usual distance to its three nearest anions, and their means are over the cations. The mean bond length averages each kind of bond's median. The formation energy is from the elements' crystals and molecules, whose runs had their own cutoff and k-meshes, with no correction. ε∞ and the Born charges are plain r²SCAN's. The spectrum is VASP's r²SCAN+U, with a U of 3 eV on La's 4f shell, in Dudarev's form. It is of independent electrons on a 2×2×2 mesh, with the empty bands raised by HSE06's shift from r²SCAN+U's levels. Tauc's line is fitted where α is 30,000 to 200,000 per cm, and no gap is given where it ends well below the cells' lowest transitions. The index is at 633 nm, from ε∞ in a finite field, with that spectrum's dispersion.", "check_against_measurements": {"summary": "Against measurements on dense films and bulk glasses of oxides and oxynitrides, this method's mean error, and its root-mean-square error in a change, were: density 1% low and 5% (45 cases); Young's modulus 18% low and 21% (29 cases); index 1% high and 3% (34 cases); dielectric constant κ 3% low and 37% (76 cases); Tauc gap 13% low and 23% (31 cases, and 1 with no value). Over amorphous materials of all sorts, they were 1% high and 2% for 50 bond lengths, and 1% high and 13% for 53 coordination numbers. No formation energy or thermal conductivity was compared. Those cases had no U on La, so the Tauc gap and the index with it haven't been compared with measurements.", "properties": {"density": {"bar": "met", "least_change_taken_as_resolved": "12%"}, "Young's modulus": {"bar": "missed, with an error in a change of 21% (23% among films), against a bar of 11% and 64% for predicting no change", "least_change_taken_as_resolved": "26%"}, "refractive index": {"bar": "missed, with an error in a change of 4.1% among films, against a bar of 3.5% and 19% for predicting no change", "least_change_taken_as_resolved": "7%"}, "dielectric constant κ": {"bar": "missed, with an error in a change of 37% (45% among films), against a bar of 15% and 90% for predicting no change", "least_change_taken_as_resolved": "45%"}, "Tauc gap": {"bar": "missed, with an error in a change of 23%, against a bar of 9% and 39% for predicting no change", "least_change_taken_as_resolved": "26%"}, "mean bond length": {"bar": "missed, with an error in a change of 2.7% among films, against a bar of 2% and 22% for predicting no change", "least_change_taken_as_resolved": "4%"}, "mean coordination number": {"bar": "missed, with an error in a change of 13% (15% among films), against a bar of 10% and 69% for predicting no change", "least_change_taken_as_resolved": "17%"}}}, "density_g_per_cm3": {"mean": 3.628, "standard_error": 0.052, "cells": 6}, "youngs_modulus_gpa": {"mean": 135.123, "standard_error": 7.004, "cells": 6}, "refractive_index": {"mean": 1.861, "standard_error": 0.014, "cells": 4}, "static_dielectric_constant": {"mean": 10.761, "standard_error": 0.513, "cells": 4}, "tauc_gap_ev": {"mean": 4.808, "standard_error": 0.115, "cells": 4}, "mean_coordination": {"mean": 4.611, "standard_error": 0.028, "cells": 6}, "mean_bond_length_angstrom": {"mean": 1.957, "standard_error": 0.005, "cells": 6}, "formation_energy_ev_per_atom": {"mean": -2.381, "standard_error": 0.018, "cells": 6}, "reuss_lower_bound_on_youngs_modulus_gpa": 125.288, "neighbours": {"Al": {"N": {"number": 1.864, "median_distance_angstrom": 1.881}, "O": {"number": 2.358, "median_distance_angstrom": 1.811}}, "La": {"N": {"number": 2.5, "median_distance_angstrom": 2.64}, "O": {"number": 5.028, "median_distance_angstrom": 2.579}}, "N": {"Al": {"number": 1.102, "median_distance_angstrom": 1.881}, "La": {"number": 0.657, "median_distance_angstrom": 2.64}, "Si": {"number": 1.723, "median_distance_angstrom": 1.711}}, "O": {"Al": {"number": 0.893, "median_distance_angstrom": 1.811}, "La": {"number": 0.846, "median_distance_angstrom": 2.579}, "Si": {"number": 1.182, "median_distance_angstrom": 1.652}}, "Si": {"N": {"number": 1.934, "median_distance_angstrom": 1.711}, "O": {"number": 2.074, "median_distance_angstrom": 1.652}}}, "spectrum": {"note": "Near and below the gap it includes the defect states that so fast a quench leaves.", "photon_energy_ev": [3.8, 4.3, 4.8, 5.3, 5.8, 6.3, 6.8, 7.3, 7.8], "epsilon_2": [0.0, 0.001, 0.028, 0.191, 0.433, 0.968, 1.573, 1.999, 2.368]}, "notes_on_the_results": {"remarks": ["HSE06's highest filled and lowest empty levels at Γ, which may be a defect's, lie 4.40, 4.81, 4.23, 4.36 eV apart in the cells. It puts the six levels on each side of the gap 0.98 eV further apart, on average, than r²SCAN+U does.", "Tauc's line is fitted to the cells' mean r²SCAN+U spectrum of independent electrons, raised by that much, where α is 30,000 to 200,000 cm⁻¹. α first reaches 10,000 cm⁻¹ at 5.05 eV and 100,000 cm⁻¹ at 6.10 eV.", "The cells' own indices are 1.835, 1.900, 1.850, 1.859, and those cells' mean density is 3.594 g/cm³."]}, "run_times": ["melt and quench on the learned potential PET-MAD-S 1.6 (with VASP's single points, to correct its pressure), 6 runs (96 to 101 atoms): 5,783 to 7,883 s each on 4 vCPUs (AMD EPYC).", "r²SCAN+rVV10 relaxation in VASP, 6 runs (96 to 101 atoms): 397 to 1,462 s each on 16 vCPUs (AMD EPYC).", "r²SCAN response to a field in VASP, 4 runs (96 to 101 atoms): 1,432 to 2,397 s each on 16 vCPUs (AMD EPYC).", "r²SCAN+rVV10 force constants in VASP, 4 runs (96 to 101 atoms): 665 to 2,652 s each on 16 vCPUs (AMD EPYC, Intel Xeon).", "r²SCAN+rVV10 elastic constants in VASP, 6 runs (96 to 101 atoms): 806 to 1,992 s each on 16 vCPUs (AMD EPYC, Intel Xeon).", "HSE06 levels in VASP, 4 runs (96 to 101 atoms): 169 to 284 s each on 16 vCPUs (AMD EPYC).", "r²SCAN+U levels in VASP, 4 runs (96 to 101 atoms): 147 to 302 s each on 4 vCPUs (AMD EPYC).", "r²SCAN+U optical spectrum in VASP, 4 runs (96 to 101 atoms): 512 to 791 s each on 16 vCPUs (AMD EPYC)."]}